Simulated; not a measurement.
{"formula": "La2CoAgGa", "space_group": "P2_1/m", "property": "relaxed structure and formation energy", "method": {"name": "r²SCAN", "program": "dft", "known_error": "On magnetic metals in our tests, it missed measured formation enthalpies by 0.08 eV per atom and volumes by 2% on average. Its competing phases and elements may have used any of our builds. Put on one zero, their energies agreed within 0.13 meV per atom in nine of ten, but about one magnetic run in fifty ended in another state."}, "notes": ["A learned potential took the relaxation's first steps, and DFT finished it. No distortion of lower symmetry was looked for, except any that an order of spins or orbitals brings, so the crystal may be unstable against one.", "The hull is built from a list of measured and predicted phases of these elements, in the same method. Most of those were relaxed by a learned potential and then loosely by DFT, which in a few left the potential's cell as it was.", "In our tests the cohesive energies of 22 transition metals missed by 0.4 eV per atom on average, and a compound carries its elements' errors in proportion.", "The states at the Fermi level are averaged over about 0.1 eV.", "A label such as La1 counts that element's sites, in the structure's order.", "Our list of phases has no other structure of this formula, so none was compared.", "r²SCAN puts the magnetic metals Cr, Fe and Co too low in energy beside many of their compounds, so one that has been made can seem unstable, most of all where that element is among its competing phases. In our tests, the formation energies of CoSb, Co₂P, Zr₂Co, HfCo₂, FeGe, FeSi and Cr₃Si lay about 0.1 to 0.2 eV per atom above measured ones, but those of Pt's alloys with Cr or Fe (CrPt₃, FePt, FePt₃ and Fe₃Pt) lay about as far below.", "r²SCAN can give a metal moments that are too large, or that the real one lacks, and can choose the wrong order."], "values": {"formation_energy_eV_per_atom": -0.294, "energy_above_hull_meV_per_atom": 89, "cohesive_energy_eV_per_atom": 3.95, "band_gap_eV": 0.0, "states_at_fermi_level_per_eV_per_atom": 0.76, "unenhanced_sommerfeld_coefficient_mJ_per_K2_per_mol_of_atoms": 1.8, "density_g_per_cm3": 6.98, "volume_Å3_per_atom": 24.46, "magnetic_order": "ferromagnetic", "kind_of_order_is_decided_in_this_method": true, "net_moment_μB_per_formula_unit": 0.79, "dimensions_of_bonding": 3, "is_polar": false, "nearest_neighbours_Å": {"Co–Co": 2.43, "Co–Ga": 2.43, "La–Co": 2.59, "Ag–Ga": 2.74}, "neighbours": {"La1": "3 Co (1 at 2.96 and 2 at 3.29 Å), 3 Ag (2 at 3.15 and 1 at 3.48 Å), 3 Ga (2 at 3.18 and 1 at 3.29 Å) and 3 La (2 at 3.88 and 1 at 3.90 Å)", "La2": "3 Co (1 at 2.59 and 2 at 3.14 Å), 3 Ag (1 at 3.25 and 2 at 3.39 Å), 3 Ga (1 at 3.31 and 2 at 3.34 Å) and 5 La (2 at 3.83, 2 at 3.88 and 1 at 3.90 Å)", "Co": "2 Co at 2.43 Å, 1 Ga at 2.43 Å and 6 La (1 at 2.59 and 5 at 2.96 to 3.29 Å)", "Ag": "3 Ga (2 at 2.74 and 1 at 3.28 Å, the nearest two 113° apart) and 6 La at 3.15 to 3.48 Å", "Ga": "1 Co at 2.43 Å, 3 Ag (2 at 2.74 and 1 at 3.28 Å) and 6 La at 3.18 to 3.34 Å"}, "lowest_mixture_of_other_formulas": [{"formula": "LaGa", "space_group": "Cmcm", "share_of_atoms": 0.4, "formation_energy_eV_per_atom": -0.69, "structure_is_from": "the Materials Project"}, {"formula": "LaAg", "space_group": "Pnma", "share_of_atoms": 0.4, "formation_energy_eV_per_atom": -0.268, "structure_is_by_analogy": true}, {"formula": "Co", "share_of_atoms": 0.2}], "energy_above_that_mixture_meV_per_atom": 89}, "structure": {"cell": {"a": 7.43, "b": 4.563, "c": 7.957, "beta": 114.93}, "sites": [["La", "2e", 0.1725, 0.25, 0.3671], ["La", "2e", 0.2723, 0.25, 0.9238], ["Co", "2e", 0.9425, 0.25, 0.9602], ["Ag", "2e", 0.6277, 0.25, 0.3402], ["Ga", "2e", 0.5963, 0.25, 0.7388]], "relaxed_in": "r²SCAN", "before_relaxation": {"source": "a calculated one from the Alexandria database", "space_group": "P2_1/m", "cell": {"a": 7.165, "b": 4.604, "c": 7.846, "beta": 112.51}, "sites": [["La", "2e", 0.1425, 0.25, 0.3523], ["La", "2e", 0.2752, 0.25, 0.9461], ["Co", "2e", 0.9226, 0.25, 0.9341], ["Ag", "2e", 0.646, 0.25, 0.3527], ["Ga", "2e", 0.5781, 0.25, 0.7095]]}}, "notes_on_the_results": {"notes": ["The formation energy is relative to double hcp La, ferromagnetic fcc Co (lower in r²SCAN than its usual form), fcc Ag and α-Ga."]}, "run_times": {"relaxation_and_ground_state": ["The learned potential PET-OMat, first guess at the structure, which DFT may not use (10 atoms): 16 s on 4 vCPUs (AMD EPYC).", "r²SCAN single point, 2 runs (10 atoms): 17 s (180 k-points, light settings) and 20 s (50 k-points, spin-polarised) on 4 vCPUs (AMD EPYC).", "r²SCAN single point, 16 runs (spin-polarised): from 14 s (10 atoms, 180 k-points, light settings) to 79 s (40 atoms, 45 k-points, light settings) on 16 vCPUs (AMD EPYC), summing to 10 min.", "r²SCAN relaxation (10 atoms, 168 k-points, spin-polarised, 17 steps): 96 s on 16 vCPUs (AMD EPYC).", "r²SCAN single point, 3 runs (20 atoms, spin-polarised, light settings): from 67 s (100 k-points) to 3.0 min (126 k-points) on 16 vCPUs (AMD EPYC), summing to 5.5 min.", "r²SCAN single point with band energies (10 atoms, 384 k-points, bands at 270 k-points, spin-polarised): 50 s on 16 vCPUs (AMD EPYC).", "Together these used 4.9 vCPU-hours."]}}